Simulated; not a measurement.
{"formula": "HfCo2Zn", "space_group": "Fm-3m", "property": "Bader charges", "method": {"name": "r²SCAN, with Bader's analysis of the density", "program": "our DFT code", "known_error": "In our tests on over 100 crystals, our DFT code's and VASP's mean charges of an element differed by 0.01 e in the median, and by about 0.3 e at most, in perchlorates, where our DFT code's match a calculation with all the electrons."}, "notes": ["A Bader charge is not an oxidation state: in a salt it's usually smaller, and in an alloy it also counts how the atoms share the space.", "Our own script averages the atoms' charges, and gives any maximum of the density on a bond between two like atoms of a non-metal or metalloid to those atoms.", "Electrons between the atoms, as in an electride, count as an atom's unless the density has a maximum there.", "The values leave out spin–orbit coupling.", "The remaining notes are on the crystal's structure and ground state.", "r²SCAN can give a metal moments that are too large, or that the real one lacks, and can choose the wrong order."], "caution": "The crystal's structure or ground state is in some doubt; see the notes after the results.", "values": {"mean_charges_e": {"Hf": 1.43, "Co": -0.69, "Zn": -0.06}, "mean_basin_volumes_Å3": {"Hf": 12.9, "Co": 14.3, "Zn": 12.7}}, "structure": {"cell": {"a": 6.009}, "sites": [["Hf", "4a", 0, 0, 0], ["Co", "8c", 0.25, 0.25, 0.25], ["Zn", "4b", 0.5, 0.5, 0.5]], "relaxed_in": "r²SCAN", "starting_structure": "a calculated one from the Open Quantum Materials Database"}, "ground_state": {"method": "r²SCAN", "program": "our DFT code", "energy_above_hull_meV_per_atom": 0, "magnetic_order": "antiferromagnetic"}, "notes_on_the_results": {"notes": ["The remaining notes are on the crystal's structure and ground state.", "In its magnetic order, a distortion strains the crystal by up to 2.1%, which is averaged out in the structure that is given."]}, "run_times": {"this_property": ["Our DFT code, r²SCAN single point with Bader charges (8 atoms, 768 k-points, spin-polarised): 92 s on 4 vCPUs (AMD EPYC)."]}}